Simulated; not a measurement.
{"material": "amorphous Hf₀.₉Er₀.₁O₁.₉₅ on GaN", "family": "amorphous insulators on GaN and silicon carbide", "design": {"channel": "GaN", "host": "Hf", "guest": "Er", "share": 0.1, "nitrogen": 0}, "what": "one cell of amorphous Hf₀.₉Er₀.₁O₁.₉₅", "formula": "Er4Hf31O68", "method": "Quenched from the melt with the learned potential PET-MAD, which also gave the vibrations, and relaxed with its cell in r²SCAN (our DFT code). The gap with vibrations is from one snapshot, so its difference from the gap at rest is noisy. A gap is at Γ. It passes over one filled level for every 20 anions, and up to as many empty ones that are spread over fewer than ten atoms. The optical permittivity is from r²SCAN in VASP.", "check_against_measurements": {"summary": "Barriers for holes were compared with 18 photoemission values from three groups, mostly of simple oxides on GaN. A change of insulator within one group's values was 0.63 eV off, against 1.03 eV for predicting no change, but among the metal oxides alone it was hardly better than predicting no change. Barriers for electrons failed the same check (1.6 eV off, no better than no change), and oxynitrides, the interface's own dipole and the other properties are unchecked.", "properties": {"barrier for holes": {"bar": "missed, with an error in a change of 0.63 eV, where 0.5 was allowed and predicting no change gives 1.03", "least_change_taken_as_resolved": "0.65 eV"}}, "failed": {"barrier for electrons": "an error in a change of 1.63 eV, against a bar of 0.50 and 1.60 for predicting no change"}}, "known_limit": "Against 12 measured cases on GaN and SiC, ten of this method's conduction edges were within about 0.8 eV, as often high as low. MgO's was about 3 eV too low, and that of an oxide of Al and Ti 1.5 eV too high. So a change in the barrier for electrons between insulators was no better than predicting none. Where our DFT code holds a lanthanide's 4f shell in the core, it uses pslibrary's PAW files with an added f projector. That projector was set by agreement with VASP, so a repeat in VASP isn't wholly independent.", "caveats": ["The learned potential treated Er as Y. DFT has Er with its 4f shell in the core, so the edges leave out any 4f levels.", "By our own rule, a cell is partly crystallised if its cations' strongest Bragg peak is over half a perfect crystal's. Glassy ones have 0.15 to 0.4 of it, and some lie between.", "The hybrid's gaps of these glasses can miss those of real films by about 2 eV either way. Silica's is 9.9 eV against a measured 8.9 (Afanas'ev and Stesmans, 2000), and MgO's barriers on GaN are 2.3 eV for holes and 0.1 for electrons, against a measured 1.2 and 2.8 (Supardan and colleagues, 2019)."], "quench_ps": 13.8, "partly_crystallised": false, "density_g_cm3": 9.122, "optical_permittivity_zz": 4.158, "gap_ev": {"r2scan": 4.542, "hse06": 5.628, "dielectric_dependent_pbe0": 6.299, "dielectric_dependent_pbe0_with_vibrations": 5.915}, "cations": {"Er": {"anions_around": 7.0, "median_bond_angstrom": 2.294}, "Hf": {"anions_around": 6.258, "median_bond_angstrom": 2.095}}, "largest_force_left_ev_angstrom": 0.02, "structure_from_learned_potential": {"lattice_angstrom": [[11.006, 0.0, 0.0], [0.0, 11.006, 0.0], [0.0, 0.0, 11.006]], "sites_fractional": [["O", 0.599, 0.1837, 0.2956], ["Hf", 0.657, 0.338, 0.1977], ["Hf", 0.5078, 0.8293, 0.3927], ["Hf", 0.0331, 0.6955, 0.7677], ["O", 0.3163, 0.603, 0.2671], ["O", 0.9496, 0.9752, 0.9971], ["O", 0.1656, 0.7266, 0.1359], ["Hf", 0.7826, 0.0036, 0.5541], ["Hf", 0.1037, 0.0879, 0.016], ["Hf", 0.2996, 0.4754, 0.8044], ["O", 0.1433, 0.905, 0.4194], ["O", 0.4155, 0.1824, 0.5943], ["Hf", 0.9339, 0.2321, 0.4904], ["Hf", 0.7179, 0.3735, 0.64], ["O", 0.9605, 0.422, 0.9278], ["O", 0.0016, 0.8285, 0.2489], ["O", 0.0275, 0.6704, 0.9468], ["O", 0.8999, 0.842, 0.5334], ["Hf", 0.3453, 0.4269, 0.2907], ["O", 0.888, 0.3082, 0.6616], ["Hf", 0.1534, 0.5359, 0.5483], ["Er", 0.7417, 0.7245, 0.6339], ["O", 0.1316, 0.4188, 0.2531], ["O", 0.8656, 0.6433, 0.7722], ["O", 0.3145, 0.5733, 0.6392], ["O", 0.4387, 0.1021, 0.1019], ["O", 0.2637, 0.1108, 0.9333], ["Hf", 0.1112, 0.431, 0.0576], ["O", 0.573, 0.3503, 0.5354], ["Hf", 0.569, 0.4818, 0.9394], ["O", 0.1667, 0.909, 0.9899], ["O", 0.4514, 0.0317, 0.8059], ["Hf", 0.8453, 0.8479, 0.3407], ["O", 0.2201, 0.3446, 0.6692], ["O", 0.6031, 0.0429, 0.6165], ["O", 0.9628, 0.5235, 0.1391], ["O", 0.3918, 0.8302, 0.5405], ["Hf", 0.3617, 0.0361, 0.2602], ["O", 0.7381, 0.4387, 0.0511], ["O", 0.7438, 0.1953, 0.1082], ["O", 0.2732, 0.4178, 0.4563], ["O", 0.4436, 0.0247, 0.4328], ["Hf", 0.2603, 0.2379, 0.5313], ["O", 0.5283, 0.4404, 0.3031], ["O", 0.1035, 0.1776, 0.4505], ["O", 0.7457, 0.5311, 0.5637], ["Er", 0.0506, 0.3343, 0.7704], ["O", 0.1086, 0.5296, 0.739], ["O", 0.1993, 0.3434, 0.9114], ["Er", 0.6308, 0.7583, 0.0851], ["O", 0.5265, 0.9394, 0.2399], ["O", 0.5811, 0.8064, 0.7389], ["Hf", 0.1707, 0.7616, 0.3149], ["O", 0.7501, 0.9159, 0.2026], ["O", 0.6293, 0.9462, 0.9879], ["O", 0.4983, 0.5831, 0.0782], ["O", 0.9517, 0.0682, 0.629], ["O", 0.5883, 0.7009, 0.285], ["O", 0.0007, 0.1672, 0.8721], ["Hf", 0.391, 0.9952, 0.6268], ["O", 0.2488, 0.5543, 0.9752], ["O", 0.4164, 0.8134, 0.0245], ["O", 0.6884, 0.3882, 0.8165], ["O", 0.1136, 0.7255, 0.6018], ["O", 0.6804, 0.6315, 0.9316], ["Hf", 0.3328, 0.9308, 0.917], ["Hf", 0.9148, 0.0153, 0.8142], ["Hf", 0.3715, 0.2531, 0.996], ["Hf", 0.0753, 0.9149, 0.5783], ["O", 0.2198, 0.0478, 0.617], ["O", 0.3122, 0.219, 0.3396], ["Hf", 0.012, 0.809, 0.0659], ["Hf", 0.6264, 0.9766, 0.8074], ["O", 0.0518, 0.2511, 0.0954], ["Hf", 0.9518, 0.4915, 0.3205], ["O", 0.3246, 0.839, 0.7617], ["Hf", 0.6386, 0.0471, 0.1456], ["O", 0.0357, 0.8819, 0.7683], ["O", 0.8392, 0.7335, 0.0721], ["Hf", 0.4363, 0.7067, 0.6759], ["O", 0.6816, 0.8735, 0.4586], ["O", 0.088, 0.6146, 0.3907], ["Hf", 0.3365, 0.6636, 0.0912], ["O", 0.7488, 0.1966, 0.5221], ["O", 0.1842, 0.075, 0.1886], ["O", 0.7854, 0.9108, 0.7254], ["O", 0.0131, 0.4179, 0.4992], ["O", 0.5311, 0.3321, 0.0608], ["O", 0.3343, 0.849, 0.2878], ["Hf", 0.1198, 0.2348, 0.2701], ["O", 0.7547, 0.1113, 0.8391], ["O", 0.8225, 0.6563, 0.3614], ["O", 0.7655, 0.4356, 0.3143], ["Hf", 0.5648, 0.1794, 0.4797], ["Hf", 0.8523, 0.5798, 0.9744], ["Er", 0.8133, 0.2759, 0.9433], ["O", 0.4309, 0.3589, 0.8581], ["O", 0.2906, 0.3455, 0.1282], ["O", 0.9443, 0.289, 0.3176], ["O", 0.4542, 0.5853, 0.8215], ["O", 0.8719, 0.0334, 0.3988], ["O", 0.5573, 0.6689, 0.525], ["Hf", 0.6544, 0.565, 0.3929]]}, "structure_after_r2scan": {"lattice_angstrom": [[11.129, 0.062, -0.187], [0.062, 10.718, 0.106], [-0.187, 0.106, 11.13]], "sites_fractional": [["O", 0.6087, 0.1772, 0.3008], ["Hf", 0.6601, 0.3363, 0.1968], ["Hf", 0.5142, 0.8252, 0.3972], ["Hf", 0.0207, 0.6872, 0.7615], ["O", 0.3278, 0.6078, 0.2649], ["O", 0.9546, 0.9751, 0.9924], ["O", 0.1684, 0.7117, 0.1293], ["Hf", 0.7759, 0.004, 0.5585], ["Hf", 0.1082, 0.0862, 0.0142], ["Hf", 0.2975, 0.4734, 0.8017], ["O", 0.0847, 0.8881, 0.4156], ["O", 0.4148, 0.1937, 0.588], ["Hf", 0.9255, 0.232, 0.4805], ["Hf", 0.7276, 0.3746, 0.6475], ["O", 0.9582, 0.4182, 0.9221], ["O", 0.0118, 0.8455, 0.2203], ["O", 0.0292, 0.6527, 0.9381], ["O", 0.8926, 0.8429, 0.5456], ["Hf", 0.3323, 0.425, 0.2917], ["O", 0.8964, 0.3159, 0.6513], ["Hf", 0.1503, 0.5368, 0.5452], ["Er", 0.7313, 0.7268, 0.6313], ["O", 0.1336, 0.4147, 0.2477], ["O", 0.8534, 0.6394, 0.7711], ["O", 0.3102, 0.5739, 0.6403], ["O", 0.4391, 0.1058, 0.1071], ["O", 0.2651, 0.1116, 0.9346], ["Hf", 0.11, 0.4414, 0.0504], ["O", 0.5785, 0.3725, 0.5325], ["Hf", 0.5711, 0.4784, 0.9383], ["O", 0.1705, 0.9045, 0.9826], ["O", 0.4572, 0.034, 0.8103], ["Hf", 0.8866, 0.8558, 0.349], ["O", 0.2116, 0.3373, 0.6674], ["O", 0.6002, 0.0509, 0.6198], ["O", 0.963, 0.5248, 0.1328], ["O", 0.3983, 0.8357, 0.5405], ["Hf", 0.365, 0.0445, 0.2617], ["O", 0.7432, 0.4334, 0.0527], ["O", 0.7455, 0.1892, 0.1155], ["O", 0.2701, 0.4192, 0.4584], ["O", 0.4513, 0.0342, 0.4316], ["Hf", 0.2522, 0.2367, 0.5291], ["O", 0.5157, 0.4142, 0.3064], ["O", 0.0943, 0.178, 0.4484], ["O", 0.7503, 0.5333, 0.5605], ["Er", 0.05, 0.3317, 0.771], ["O", 0.1055, 0.5251, 0.7345], ["O", 0.1974, 0.3454, 0.9103], ["Er", 0.643, 0.748, 0.0995], ["O", 0.5254, 0.9287, 0.2421], ["O", 0.579, 0.809, 0.7394], ["Hf", 0.1703, 0.7682, 0.3012], ["O", 0.7574, 0.9062, 0.2208], ["O", 0.6343, 0.9383, 0.9995], ["O", 0.5082, 0.5795, 0.0804], ["O", 0.9512, 0.0685, 0.6338], ["O", 0.5884, 0.6841, 0.3022], ["O", 0.0021, 0.1675, 0.8715], ["Hf", 0.4031, 0.9993, 0.6272], ["O", 0.254, 0.5623, 0.9603], ["O", 0.4147, 0.8137, 0.0276], ["O", 0.698, 0.3882, 0.8216], ["O", 0.109, 0.7255, 0.6044], ["O", 0.6755, 0.6342, 0.9362], ["Hf", 0.3333, 0.9306, 0.913], ["Hf", 0.9145, 0.0157, 0.8128], ["Hf", 0.3714, 0.2564, 0.9999], ["Hf", 0.0757, 0.9164, 0.586], ["O", 0.2261, 0.0426, 0.6047], ["O", 0.2997, 0.2201, 0.3369], ["Hf", 0.0176, 0.8007, 0.05], ["Hf", 0.6292, 0.9746, 0.8203], ["O", 0.0475, 0.2537, 0.0896], ["Hf", 0.9481, 0.5069, 0.316], ["O", 0.3266, 0.8431, 0.7573], ["Hf", 0.6461, 0.0372, 0.1594], ["O", 0.0326, 0.876, 0.7712], ["O", 0.8434, 0.7368, 0.0571], ["Hf", 0.4348, 0.7057, 0.6783], ["O", 0.6771, 0.8714, 0.4718], ["O", 0.1072, 0.6179, 0.3833], ["Hf", 0.3446, 0.6557, 0.086], ["O", 0.7423, 0.2051, 0.5314], ["O", 0.1843, 0.0751, 0.1873], ["O", 0.7808, 0.912, 0.7305], ["O", 0.009, 0.4268, 0.4852], ["O", 0.5354, 0.3297, 0.0602], ["O", 0.3222, 0.866, 0.3056], ["Hf", 0.1049, 0.2322, 0.2668], ["O", 0.757, 0.1133, 0.8463], ["O", 0.8683, 0.6716, 0.3482], ["O", 0.7539, 0.4524, 0.3152], ["Hf", 0.5619, 0.1904, 0.4792], ["Hf", 0.8478, 0.5765, 0.9672], ["Er", 0.824, 0.2688, 0.9582], ["O", 0.4302, 0.3533, 0.8581], ["O", 0.2967, 0.3665, 0.1189], ["O", 0.9333, 0.2913, 0.3083], ["O", 0.4549, 0.5831, 0.8221], ["O", 0.8674, 0.0508, 0.4095], ["O", 0.5511, 0.6605, 0.5377], ["Hf", 0.622, 0.5318, 0.4136]]}, "run_times": ["r²SCAN and HSE06 on the channel's crystal in our DFT code (4 atoms): 11 s on 16 vCPUs (Intel Xeon).", "melt, quench and vibrations of the glass with PET-MAD, 6 runs (103 atoms): 1,896 to 2,025 s each on 4 vCPUs (AMD EPYC).", "r²SCAN relaxation of the glass in our DFT code, 6 runs (103 atoms): 362 to 1,810 s each on 16 vCPUs (Intel Xeon).", "levels of the glass in our DFT code, once with HSE06 and twice with dielectric-dependent PBE0, 6 runs (103 atoms): 726 to 2,652 s each on 16 vCPUs (Intel Xeon).", "melt and quench of the insulator on the channel with PET-MAD, 10 runs (283 atoms): 1,047 to 1,320 s each on 16 vCPUs (AMD EPYC, Intel Xeon).", "r²SCAN relaxation of the stack in our DFT code, 10 runs (373 atoms): 425 to 1,900 s each on 16 vCPUs (AMD EPYC, Intel Xeon)."]}